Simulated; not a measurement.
{"formula": "CaCu3Ru4O12", "space_group": "Im-3", "property": "surface energy and work function", "of": {"face": "(1 1 0)", "terminations": ["half a plane of O, with 2 O at 0.71 Å and O at 0.90 Å beneath it as cut", "half a plane of O, with O at 0.90 Å beneath it as cut"]}, "method": {"name": "r²SCAN on a slab", "program": "dft", "known_error": "In our r²SCAN tests on four faces of Fe and Ni, work functions were 0.25 to 1.0 eV too low, and Fe's mean surface energy matched measurement; other magnets' are untested."}, "notes": ["The surface stress is rough: in our test on one face of a metal, it went from 0.8 to 1.9 N/m with the mesh and the thickness.", "The moments are sizes, for each element's outermost atoms, however deep those lie. Each is within a sphere whose radius is about 0.4 of its atom's shortest bond, so a change in that bond at the face changes the value by that alone.", "The cut leaves half of one plane on each side, and a face that ends in a whole plane can have very different values.", "The cut breaks 10.3 Ru–O (1.99 Å), 5.1 Ca–O (2.62 Å) and 5.1 Cu–O (1.91 Å) bonds per nm², for the two new faces together.", "The slab's two sides differ, so its energy and stress are their means, and any pair of numbers is in the order of the terminations.", "The slab is bare and stoichiometric. A learned potential (PET-OMat) chose its cut and starting positions, from which r²SCAN relaxed it, with its middle held. A reconstruction may have been missed, and no other thickness was tried.", "The remaining notes are on the crystal's structure and ground state.", "r²SCAN binds monovalent Cu in oxides too weakly against divalent Cu and the metal, by about 0.1 eV for each Cu atom in our test against measurement. So it makes Cu₂O unstable against CuO and Cu, though the real one is stable.", "Without a U, r²SCAN can turn an insulating oxide or halide with moments into a metal.", "r²SCAN can give a metal moments that are too large, or that the real one lacks, and can choose the wrong order."], "caution": "Some of these results are doubtful; see the notes after them.", "structure": {"cell": {"a": 7.411}, "sites": [["Ca", "2a", 0, 0, 0], ["Cu", "6b", 0, 0.5, 0.5], ["Ru", "8c", 0.25, 0.25, 0.25], ["O", "24g", 0, 0.1724, 0.3082]], "relaxed_in": "r²SCAN", "starting_structure": "a measured one from the Crystallography Open Database", "slab": {"atoms": 40, "thickness_A": 10.5, "surface_cell": {"a": 6.42, "b": 6.42, "gamma": 109.5}}}, "values": {"mean_surface_energy_J_per_m2": 1.64, "work_function_eV": [5.92, 4.89], "mean_tensile_surface_stress_averaged_over_directions_N_per_m": 1.7, "outer_atoms_move_out_from_slab_middle_A": [{"O": -0.23}, {"O": -0.05}], "moment_within_spheres_of_topmost_atoms_μB": [{"Ru": {"least": 0.51, "greatest": 0.97}, "Cu": 0.3}, {"Ru": 0.88, "Cu": 0.21}], "their_moment_within_spheres_in_the_crystal_μB": [{"Ru": 0.94, "Cu": 0.4}, {"Ru": 0.94, "Cu": 0.4}]}, "ground_state": {"method": "r²SCAN", "program": "dft", "energy_above_hull_meV_per_atom": 5, "magnetic_order": "ferrimagnetic"}, "notes_on_the_results": {"notes": ["The slab was started in the crystal's magnetic order, and no other was tried, but the spins of some Cu atoms near a face turned over.", "Another cut of this face gives 1.51 J/m², as the mean of its two sides.", "The remaining notes are on the crystal's structure and ground state.", "The ground state leaves out spin–orbit coupling, which is strong on Ru, and can change or remove the moments, and with them the order and any gap."]}, "run_times": {"this_property": ["The learned potential PET-OMat, first guess at the structure, which DFT may not use (20 atoms): 10 s on 4 vCPUs (AMD EPYC).", "The learned potential PET-OMat, screening and relaxations of candidate slabs, 4 runs: from 1.8 min (at most 96 atoms, 1 face) to 3.6 min (at most 137 atoms, 5 faces) on 16 vCPUs (AMD EPYC), summing to 11 min.", "r²SCAN relaxation in a fixed cell (60 atoms, 25 k-points, spin-polarised, cell with vacuum, 11 steps): 9.5 min on 16 vCPUs (Intel Xeon).", "r²SCAN single point, 2 runs (spin-polarised): 8 s (20 atoms, 1,152 k-points) and 11 s (60 atoms, 64 k-points, cell with vacuum) on one H100 GPU.", "r²SCAN single point (20 atoms, 1,053 k-points, spin-polarised): 2.5 min on 16 vCPUs (Intel Xeon).", "r²SCAN relaxation in a fixed cell, 3 runs (spin-polarised, cell with vacuum): from 1.9 min (40 atoms, 36 k-points, 5 steps) to 8.2 min (80 atoms, 24 k-points, 8 steps) on 16 vCPUs (AMD EPYC), summing to 14 min.", "r²SCAN single point, 4 runs (spin-polarised): from 2.6 min (40 atoms, 81 k-points, cell with vacuum) to 11 min (80 atoms, 54 k-points, cell with vacuum) on 16 vCPUs (AMD EPYC), summing to 24 min.", "Together these used 16 vCPU-hours and 20 s of an H100.", "These runs were for 4 cuts of its faces together."]}}